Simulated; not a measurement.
{"formula": "Fr2MnH5", "space_group": "I4mm", "property": "magnetic ordering temperature, exchange couplings and magnons", "method": {"name": "r²SCAN fit to collinear orders' energies, with a classical Monte Carlo", "program": "The DFT code and UppASD 6.0.2", "known_error": "On insulators in our tests, it came within a quarter of the measured ordering temperature for 8 of 17, and was mostly too high."}, "notes": ["The couplings are from the energies of collinear orders, with the relaxed crystal held. 14 runs were made, in cells of up to 32 atoms. The k-meshes have 12 to 36 points.", "The Curie–Weiss temperature is much rougher than an ordering temperature, and can have the wrong sign where couplings compete.", "A coupling's neighbours are the number of such pairs that an atom of its first site has, on average.", "With the same couplings, quantum spins S would have mean-field and Curie–Weiss temperatures (S + 1)/S times as large as these classical ones.", "For Cr, Mn, Fe and Ni, r²SCAN's couplings are about 1.2 to 2.2 times too strong (judging by Alaei et al., arXiv:2504.15764). Classical spins order too low, which partly hides that in the temperature.", "The values leave out spin–orbit coupling.", "The remaining notes are on the crystal's structure and ground state.", "Nearly all the compounds of Fr from which the hull is built are copies of like elements' compounds, so a missing competing phase is likelier than usual.", "r²SCAN can choose the wrong magnetic order, or give one to a crystal that really has none."], "caution": "Some of these results are doubtful; see the notes after them.", "values": {"neel_temperature_K": 13, "mean_field_temperature_K": 32, "curie_weiss_temperature_K": -31, "model_keeps_the_order": true, "magnon_bandwidth_meV": 4.2, "fastest_magnon_speed_km_per_s": 2.9, "mean_spins_with_what_they_induce_μB": {"Mn": 4.0}, "chief_couplings": [{"pair": "Mn–Mn", "distance_Å": 6.46, "neighbours": 8, "spins": "half opposed", "J_meV": 0.02}, {"pair": "Mn–Mn", "distance_Å": 6.55, "neighbours": 4, "spins": "opposed", "J_meV": -2.07}]}, "structure": {"cell": {"a": 6.545, "c": 9.006}, "sites": [["Fr", "4b", 0, 0.5, 0], ["Mn", "2a", 0, 0, 0.2243], ["H", "2a", 0, 0, 0.0303], ["H", "8c", 0.1774, 0.1774, 0.26]], "relaxed_in": "r²SCAN", "starting_structure": "a guess, made by putting other elements into another crystal's structure, with its cell estimated from like compounds, by learned potentials and a fit to DFT's volumes"}, "ground_state": {"method": "r²SCAN", "program": "dft", "energy_above_hull_meV_per_atom": 11, "magnetic_order": "antiferromagnetic"}, "notes_on_the_results": {"notes": ["They are fitted to E = −Σ J e·e over pairs of unit vectors, so a positive J favours parallel spins. There are 4 couplings, out to 9.3 Å, which take in those of longer bonds. Of the couplings, 2 are too small to tell from none, and taken as none. The fit misses the energies by 0.01 meV per spin, where those energies span 8.3 meV per spin.", "All of one atom's couplings add up to: Mn +8.27 meV. In such a sum each counts as positive where it favours this order. In the model, parallel spins lie 8.2 meV per spin above this order, with the structure held.", "In the model this order is stable against every small turn, so no spiral, canting or other order lies lower.", "In one direction its order has next to no stiffness, since its layers or chains are hardly coupled or since couplings cancel, and a lone layer or chain of such spins never quite orders. So the Monte Carlo's figure is only an estimate: the temperature at which the order spreads across the finite sample that was simulated, or across one of its layers. Whether and where the real crystal orders would depend on its anisotropy and on quantum fluctuations, which are left out.", "The magnons are from linear spin-wave theory without anisotropy. The long waves' speed in the slowest direction couldn't be settled.", "The remaining notes are on the crystal's structure and ground state.", "Without a U, the gap in r²SCAN of a compound with moments on an open d shell can be several times too narrow."]}, "run_times": {"this_property": ["r²SCAN single point, 12 runs (spin-polarised): from 61 s (16 atoms, 32 k-points) to 3.4 min (32 atoms, 16 k-points) on 4 vCPUs (Intel Xeon), summing to 23 min.", "r²SCAN single point, 2 runs (32 atoms, 16 k-points, spin-polarised): 23 to 52 s each on 16 vCPUs.", "UppASD, classical Heisenberg Monte Carlo temperature scan with the model's ground state and spin waves (2 spins and 12 couplings per cell, supercells of some thousands of spins): 21 s on 16 vCPUs (Intel Xeon).", "Together these used 2.0 vCPU-hours."]}}